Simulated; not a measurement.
{"formula": "KTaB2O6", "space_group": "Pmn2_1", "property": "effective masses", "method": {"name": "r²SCAN without spin–orbit coupling or phonons, as the bare bands' conductivity masses, averaged over each edge's carriers at 300 K", "program": "The DFT code and BoltzTraP2 26.3.1", "known_error": "In our tests against HSE06 with spin–orbit coupling, r²SCAN's mean masses were 8% off for the electrons of 12 semiconductors and 13% off for the holes of nine, which were mostly too light."}, "notes": ["A carrier's mass is the harmonic mean over directions.", "The distance to the next band is the least at one k-point, among the states within 0.1 eV of the edge.", "Spin–orbit coupling on its heavy atoms can change the masses markedly.", "Coordinates of k are in the reciprocal axes of the conventional cell.", "The remaining notes are on the crystal's structure and ground state.", "In a wide-gap oxide of Ti, V, Nb, Ta, Mo or W, the gap in r²SCAN is typically 0 to 15% below the measured edge of absorption, by our tests."], "structure": {"cell": {"a": 7.429, "b": 3.91, "c": 9.285}, "sites": [["K", "2a", 0, 0.0279, 0], ["Ta", "2a", 0, 0.3125, 0.3923], ["B", "4b", 0.1661, 0.5156, 0.6808], ["O", "2a", 0, 0.5433, 0.7513], ["O", "2a", 0, 0.8414, 0.3929], ["O", "4b", 0.1833, 0.3617, 0.5509], ["O", "4b", 0.191, 0.3407, 0.2478]], "relaxed_in": "r²SCAN", "starting_structure": "a calculated one from the Materials Project"}, "values": {"electron_mass_mₑ": 1.3, "electron_masses_by_direction_mₑ": {"along b": 0.65, "along c": 1.9, "along a": 3.2}, "electron_density_of_states_mass_mₑ": 1.5, "effective_density_of_conduction_states_at_300_K_per_cm3": 4.8e+19, "conduction_bottom_at": "Γ", "distance_to_the_next_conduction_band_eV": 0.18, "hole_mass_mₑ": 2.5, "hole_masses_by_direction_mₑ": {"along c": 1.9, "along b": 2.7, "along a": 3.1}, "hole_density_of_states_mass_mₑ": 7.1, "effective_density_of_valence_states_at_300_K_per_cm3": 4.7e+20, "valence_top_at": "zone-boundary point k = (0, 0.5, 0)", "distance_to_the_next_valence_band_eV": 0.0}, "ground_state": {"method": "r²SCAN", "program": "dft", "energy_above_hull_meV_per_atom": 13, "magnetic_order": "none"}, "run_times": {"this_property": ["r²SCAN single point with band energies, 6 runs (20 atoms, 40 k-points): from 11 s (bands at 46 k-points) to 26 s (bands at 250 k-points) on 16 vCPUs (AMD EPYC), summing to 2.1 min.", "r²SCAN single point with band energies (20 atoms, 40 k-points, bands at 1 k-point): 25 s on 4 vCPUs (AMD EPYC).", "BoltzTraP2, band interpolation and Boltzmann transport (20 atoms, 8 bands, 639 irreducible k-points): 15 s on 4 vCPUs (Intel Xeon).", "Together these used 36 vCPU-minutes."]}}